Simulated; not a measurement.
{"formula": "Ni3(O2)4", "space_group": "R-3", "property": "magnetic moments under pressure", "method": {"name": "r²SCAN+U (U = 2.4 eV on Ni), from cells of slightly less and more volume with the shape and atoms relaxed, at 0 K", "program": "dft", "known_error": "In our tests of r²SCAN on three strongly magnetic metals, the net moment's fall with pressure was within 12% of the measured one in two of them, but three times too small in YFe₂, and in 29 crystals whose d ln m/d ln V was 1 or more, another meta-GGA found no magnetic order in half, and typically differed by a factor of two in the rest."}, "notes": ["The remaining notes are on the crystal's structure and ground state.", "r²SCAN+U can choose the wrong magnetic order, or give one to a crystal that really has none."], "caution": "The crystal's structure or ground state is in some doubt; see the notes after the results.", "values": {"log_moment_slope_with_log_volume": 0.82, "hydrostatic_bulk_modulus_GPa": 124}, "structure": {"cell": {"a": 6.67, "c": 8.052}, "sites": [["Ni", "9d", 0.5, 0, 0.5], ["O", "6c", 0, 0, 0.0902], ["O", "18f", 0.0491, 0.4352, 0.0258]], "relaxed_in": "r²SCAN+U (U = 2.4 eV on Ni)", "starting_structure": "a calculated one from the Open Quantum Materials Database"}, "ground_state": {"method": "r²SCAN+U", "program": "dft", "energy_above_hull_meV_per_atom": 92, "magnetic_order": "ferrimagnetic"}, "notes_on_the_results": {"notes": ["With 2% less and more volume (steps of 0.02 in ln V), and the shape and atoms relaxed, in the same magnetic order, the pressure changes by +2.61 and −2.33 GPa, which is a bulk modulus of 124 GPa. Each 1% of volume changes a by 0.30% and c by 0.40%.", "The integral of the spin density's size, which is 0.51 μB per atom, changes by −1.55% when squeezed and by +1.72% when stretched, so d ln m/d ln V is 0.82. The net moment changes by +0.024 and −0.037 μB per formula unit.", "The remaining notes are on the crystal's structure and ground state.", "In its magnetic order, a distortion strains the crystal by up to 0.2%, which is averaged out in the structure that is given.", "The crystal comes out as a metal with its U, which suits insulators: a U favours moments, and an order of charges or orbitals that would open a gap can be missed."]}, "run_times": {"this_property": ["r²SCAN+U relaxation in a fixed cell, 9 runs (11 atoms, 864 k-points, spin-polarised): from 2.5 min (3 steps) to 7.7 min (4 steps) on 16 vCPUs, summing to 41 min."]}}